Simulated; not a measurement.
{"title": "Br• breaking the Ge–Ge back bond of (*Ge)₂GeBr₂, on Ge(100)-(2×1), with one H on each dimer atom (after 1 HBr)", "sort": "a radical's attack on a back bond", "process": "chemical etching, by neutral molecules or atoms in a vacuum, with no ions, light or solvent", "equation": "(*Ge)₂GeBr₂ + Br(g) → (*Ge)GeBr₃ + *Ge•", "notation": "A star marks an atom that is bound to the rest of the solid, a dot a dangling bond, and (g) one molecule or atom in the gas.", "surface": "Ge(100)-(2×1), with one H on each dimer atom. On the reacting Ge atom, Br took the place of H. The surface had already been through (*Ge)₂(*GeH)GeBr + HBr(g) → (*Ge)₂GeBr₂ + *GeH₂. Each earlier step gave the lowest such product that a search found, whatever its barrier.", "molecules": ["Br, bromine atom"], "series": [{"series": "A radical breaks one of a surface atom's bonds (the etchant: Br; the atom's end groups: Br₂; the atom's bonds to the solid: 2; the atom that the radical attacks: the reacting one; the earlier steps: 1 × HBr; the kind of bond: one to the solid)", "what_changes": "the surface and its site, and where an atom has unlike bonds the one that breaks", "here": "Ge(100)-(2×1), with one H on each dimer atom; site 1; (*Ge)₂GeBr₂; bond to *Ge (a back bond)"}, {"series": "A radical breaks one of a surface atom's bonds (the etchant: Br; the surface: Ge(100)-(2×1), with one H on each dimer atom; the site: 1; the atom's end groups at first: Br; the atom that the radical attacks: the reacting one; the kind of bond: one to the solid; the earlier steps' gas: HBr)", "what_changes": "the number of earlier steps on that atom, and where an atom has unlike bonds the one that breaks", "here": "1, (*Ge)₂GeBr₂, bond to *Ge (a back bond)"}, {"series": "A radical breaks one of a surface atom's bonds (the etchant: X; the surface: Ge(100)-(2×1), with one H on each dimer atom; the site: 1; the bond: to *Ge (a back bond); the atom's end groups: X₂; the atom's bonds to the solid: 2; the atom that the radical attacks: the reacting one; the earlier steps: 1 × HX)", "what_changes": "the halogen X", "here": "Br"}], "method": {"slab": "The slab was cut from the bulk crystal, with 7 atomic layers and an H-capped back. The lowest 2 layers and their H are held. For this record DFT relaxed all but the 32 held atoms of the slab's 82 (Ge₅₆H₂₄Br₂), in a periodic cell of 11.31 by 11.31 Å at 90° (1.28 nm²) that is 25 Å high.", "dft": "Plane-wave PAW DFT, with a cutoff of 510 eV (around which the plane waves fade out), a 2×2 mesh of k-points shifted from Γ by 0.5 and 0.5 of a step, Gaussian smearing of 0.01 eV and a dipole correction. Each gas is one molecule in a box, at the same cutoff. Structures were converged on r²SCAN+rVV10's own forces, to 0.03 eV/Å unless a doubt says otherwise, by our optimiser, in which a learned potential only chooses the next point. Each energy is then a single point with a search for lower electronic states, magnetic ones included. The values in HSE06-D3(BJ), rev-vdW-DF2 and RPBE are such single points on r²SCAN+rVV10's structures, and not those methods' own minima or saddles. RPBE has no dispersion term, so can put a state that dispersion binds, as it does a large adsorbed molecule, far too high.", "search": "Paths were searched with the potential PET-MAD (PET-MAD-S 1.6, learned from r²SCAN without spin), with D3(BJ) added. From 2 choices of reacting atoms it relaxed 80 poses with the bonds half made, tried to climb from 2 of them to saddles, and drove the bonds from 26 other starts, and found 0 paths. 2 of the lowest paths were then tried in DFT. The record gives one that runs downhill from the gas if there is one, and otherwise the lowest, preferring those without side reactions. Each saddle has a negative curvature in DFT, and was followed down on both sides. A lower path, or another reaction altogether, may exist. Any barrier between the gas and the path's start wasn't searched for in DFT. Beside those counts, a second search from 22 new starts, with another learned potential, offered DFT two further paths. The path that is given came from it. Paths that begin after some other reaction were refused. The lowest product was also sought by a second search, from new starts.", "clusters": "A value “on a cluster” is the slab's in HSE06-D3(BJ), plus the named method's less HSE06-D3(BJ)'s on H18Br3Ge12, which is cut from each structure around the reacting atoms, with H on its 16 cut bonds. A gas is its own cluster. Those runs are the DFT code's, all-electron and scalar-relativistic, with the functionals in x2c-TZVPPall with added diffuse functions, and with no counterpoise correction. Whatever the cluster leaves out, such as most of a molecule's binding by dispersion, stays the hybrid's. As a test of the cut, the change from r²SCAN+rVV10 to HSE06-D3(BJ) in the reaction energy differs by 0.02 eV between cluster and slab, or 2% of that value.", "zero_point_terms": "They are harmonic, from the vibrations of 10 atoms at and around the reacting bonds, with all the others held.", "warnings": "The optimiser's points go through the program's interface for dynamics, which can warn of a trajectory's energy whenever the search jumps to an unrelated structure. A real change of electronic state at a given structure shows against its single point, and is then listed as a doubt."}, "known_errors": ["For five abstractions of H from silanes and germane by H or Br atoms in the gas, whose measured activation energies are 0.03 to 0.22 eV, r²SCAN+rVV10 and HSE06-D3(BJ) gave no barrier, and CCSD(T) on r²SCAN+rVV10's paths was 67% too low, so all missed our mark. The highest step of one atom's removal didn't predict the measured activation energies of eight whole etches of Si and SiO₂, and missed our mark. Three of those, all by halogens or their atoms, had a stage for which no path to a stable product was found, and the other five were off by 0.8 eV on average (about 80%).", "In a random 44 steps with a whole barrier, a harder search from another seed moved that by a mean 0.04 eV (3%), and lowered no highest saddle by over 0.05 eV, but in two it found only a barrier 0.3 or 0.5 eV (5 or 48%) higher. Of eight with a partial or stray path, it lowered one by 1.05 eV (75% of those barriers' mean). Of 11 with no barrier, it gave a saddle in one. ", "Energies are electronic ones, extrapolated to no smearing, with no zero-point, thermal or entropy terms and no spin–orbit coupling. They hold for this slab and coverage, and the slab's size wasn't varied for this case.", "A surface that earlier steps prepared may not be in its lowest form. ", "A radical's barrier depends on the side from which it comes, and even a harder search can miss the best side. "], "doubts": ["Semilocal DFT spreads an unpaired electron too widely, which usually lowers a radical's barriers, and can remove them.", "Spin–orbit coupling is left out. It lowers a free halogen atom more than a bound one, so energies from the gas are too low, slightly for Cl and most for I.", "Some of these results are doubtful; see the notes after them."], "reacting_bonds": {"mechanism_searched": "The radical binds to the reacting Ge atom, and the bond parts. An attack on the bond's other atom is another step.", "site_and_mechanism": "directly", "bonds_to_form": ["Ge49–Br83"], "bonds_to_break": ["Ge49–Ge41"]}, "outcome": "One saddle was found on the path.", "values": [{"quantity": "barrier, for a part of the step"}, {"quantity": "saddle's energy from the gas, for a part of the step"}, {"quantity": "reverse barrier, for a part of the step"}, {"quantity": "largest rise, for a part of the step"}, {"quantity": "adsorption energy", "definition": "The energy of the path's start less that of the reactants apart. It's negative where the gas binds, before it reacts. Only places near the reacting sites were searched. Here the adsorbed radical has already lost most of its spin, and so is chemically bound.", "eV": {"r²SCAN+rVV10": -1.15, "HSE06-D3(BJ)": -0.92, "rev-vdW-DF2": -1.43, "RPBE": -0.79, "ωB97M-V on a cluster": null}, "agreement": "The slab's 3 methods with dispersion agree on the sign, and span 0.51 eV, or 44% of r²SCAN+rVV10's value. RPBE, without dispersion, has the same sign as r²SCAN+rVV10.", "zero_point_term_to_add_eV": {"r²SCAN+rVV10": 0.01}}, {"quantity": "reaction energy", "definition": "The energy of the path's end less that of the reactants apart. It's negative where the step releases energy. The product is the minimum in which this path ends, and may not be the lowest.", "eV": {"r²SCAN+rVV10": -1.34, "HSE06-D3(BJ)": -1.26, "rev-vdW-DF2": -1.42, "RPBE": -1.07, "ωB97M-V on a cluster": -1.17}, "agreement": "The slab's 3 methods with dispersion agree on the sign, and span 0.16 eV, or 12% of r²SCAN+rVV10's value. RPBE, without dispersion, has the same sign as r²SCAN+rVV10.", "zero_point_term_to_add_eV": {"r²SCAN+rVV10": 0.01}}], "notes": ["Where two minima follow each other on the path, the saddle between them wasn't located. They can differ in conformation or in bonding.", "A separate search over sites and conformers found no product of this equation alone that lies more than 0.05 eV below this path's.", "No rate is given, since the barrier or the vibrations that were calculated don't support one.", "HSE06-D3(BJ)'s values, and those on a cluster that build on them, are less sure, since the program warned of the path's start (gap may close).", "In HSE06-D3(BJ) the atoms' moments differ much from r²SCAN+rVV10's in the path's start.", "ωB97M-V on a cluster gave no energy for the path's start, the saddle and intermediate 1. A closed shell or a doublet on the cluster can't stand for the slab's spin."], "states": {"about": "All of these are r²SCAN+rVV10's, unless a key names another method. An atom's number is its place in the cell, and a bonded neighbour is any atom within about 1.3 times the sum of the covalent radii, which at a saddle can be a mere contact. Energies count from the surface before the step, with any arriving gas far away. An imaginary wavenumber is from DFT's curvature along a direction that the optimiser's model gave, so its size is a lower limit. Stiff vibrations are the harmonic ones above 1300 cm⁻¹, of the atoms around the reacting bonds alone. Bader's charges are left out where their basins were doubtful, and on a slab with covalent bonds between like atoms, where their signs can mislead. Löwdin's are on another scale, and are too positive by the electrons that their orbitals miss, as their mean shows. Atoms' moments are Hirshfeld's. A slab's gap and edges are those of the whole thin slab at its k-points, surface states and underside included, so they aren't the material's own. Those points omit Γ, so they can overstate even the slab's gap, and serve only to compare states. The dipole is the whole cell's, and is positive where its positive end is on top.", "in_order": [{"state": "the surface before the step", "is": "a minimum", "lengths_Å": {"Ge49–Ge41": 2.44}, "stiff_vibrations_per_cm": [2067], "bonded_neighbours_Å": {"Ge41": "Ge56 2.44, Ge49 2.44, Ge36 2.45, Ge33 2.47", "Ge49": "Br80 2.33, Br81 2.34, Ge42 2.44, Ge41 2.44"}, "loewdin_charges_e": {"Ge41": 0.0, "Ge49": 0.41, "mean of all atoms": 0.03}, "gap_eV": {"r²SCAN+rVV10": 1.49, "HSE06-D3(BJ)": 1.89}, "band_edges_from_the_vacuum_eV": {"r²SCAN+rVV10": {"highest_filled": -5.23, "lowest_empty": -3.74}, "HSE06-D3(BJ)": {"highest_filled": -5.42, "lowest_empty": -3.53}}, "dipole_e_Å": -0.23}, {"state": "the arriving gas", "is": "an atom of Br", "bonded_neighbours_Å": {"Br83": "none"}, "loewdin_charges_e": {"Br83": 0.01, "mean of all atoms": 0.01}, "moments_muB": {"molecule": 1.0, "Br83": 1.0}}, {"state": "the path's start", "is": "a minimum", "energy_eV": -1.15, "lengths_Å": {"Ge49–Br83": 3.48, "Ge49–Ge41": 2.45}, "stiff_vibrations_per_cm": [2083], "bonded_neighbours_Å": {"Ge41": "Ge36 2.43, Ge56 2.43, Ge49 2.45, Ge33 2.45", "Ge49": "Br81 2.33, Br80 2.35, Ge41 2.45, Ge42 2.49", "Br83": "Ge42 2.79"}, "loewdin_charges_e": {"Ge41": 0.0, "Ge49": 0.44, "Br83": -0.42, "mean of all atoms": 0.03}, "gap_eV": {"r²SCAN+rVV10": 0.0, "HSE06-D3(BJ)": 0.08}, "dipole_e_Å": -0.58, "other_bonds_since_the_reactants": "Ge42–Br83 formed"}, {"state": "the saddle", "is": "a saddle", "energy_eV": -1.13, "lengths_Å": {"Ge49–Br83": 3.17, "Ge49–Ge41": 2.49}, "angles_deg": {"Ge41–Ge49–Br83": 147}, "imaginary_wavenumber_per_cm": 39, "stiff_vibrations_per_cm": [2088], "bonded_neighbours_Å": {"Ge41": "Ge36 2.43, Ge56 2.44, Ge33 2.46, Ge49 2.49", "Ge49": "Br81 2.33, Br80 2.37, Ge41 2.49, Ge42 2.51", "Br83": "none"}, "loewdin_charges_e": {"Ge41": 0.0, "Ge49": 0.45, "Br83": -0.45, "mean of all atoms": 0.03}, "gap_eV": {"r²SCAN+rVV10": 0.0, "HSE06-D3(BJ)": 0.0}, "dipole_e_Å": -0.6}, {"state": "intermediate 1", "is": "a minimum", "energy_eV": -1.35, "lengths_Å": {"Ge49–Br83": 2.46, "Ge49–Ge41": 2.67}, "stiff_vibrations_per_cm": [2100], "bonded_neighbours_Å": {"Ge41": "Ge36 2.46, Ge33 2.47, Ge56 2.47, Ge49 2.67", "Ge49": "Br81 2.33, Br80 2.46, Br83 2.46, Ge42 2.66, Ge41 2.67", "Br83": "Ge49 2.46"}, "loewdin_charges_e": {"Ge41": 0.03, "Ge49": 0.47, "Br83": -0.25, "mean of all atoms": 0.03}, "gap_eV": {"r²SCAN+rVV10": 0.0, "HSE06-D3(BJ)": 0.0}, "dipole_e_Å": -0.52}, {"state": "the path's end", "is": "a minimum", "energy_eV": -1.34, "lengths_Å": {"Ge49–Br83": 2.34, "Ge49–Ge41": 3.8}, "stiff_vibrations_per_cm": [2070], "bonded_neighbours_Å": {"Ge41": "Ge36 2.43, Ge56 2.43, Ge33 2.46", "Ge49": "Br81 2.33, Br83 2.34, Br80 2.35, Ge42 2.52", "Br83": "Ge49 2.34"}, "loewdin_charges_e": {"Ge41": -0.01, "Ge49": 0.54, "Br83": -0.19, "mean of all atoms": 0.03}, "moments_muB": {"cell": 1.0, "Ge41": 0.46}, "gap_eV": {"r²SCAN+rVV10": 0.64, "HSE06-D3(BJ)": 0.95}, "dipole_e_Å": -0.34}]}, "structures": {"about": "Positions in Å of the reacting groups and the atoms that hold them, with the vacuum along +z. The minima and saddles are r²SCAN+rVV10's. The slab is periodic in its plane, so two bonded atoms may be printed a cell apart.", "the path's start": "Ge33 2.81 5.68 12.69; Ge36 5.74 2.84 12.49; Ge41 4.26 4.13 13.92; Ge42 7.03 7.27 14.36; Ge49 5.52 5.60 15.42; Ge56 3.29 2.34 15.24; Br80 3.68 6.17 16.76; Br81 6.84 4.52 17.01; Br83 6.08 8.89 16.41", "the saddle": "Ge33 2.81 5.67 12.71; Ge36 5.73 2.85 12.51; Ge41 4.28 4.15 13.97; Ge42 7.08 7.17 14.18; Ge49 5.49 5.72 15.48; Ge56 3.32 2.32 15.26; Br80 3.53 6.03 16.78; Br81 6.87 4.72 17.07; Br83 5.87 8.71 16.48", "the path's end": "Ge33 2.82 5.67 12.69; Ge36 5.71 2.86 12.47; Ge41 4.33 4.20 13.96; Ge42 7.17 7.13 14.06; Ge49 6.05 6.68 16.27; Ge56 3.36 2.35 15.22; Br80 3.92 5.82 16.80; Br81 7.48 5.64 17.78; Br83 5.85 8.84 17.15"}, "notes_on_the_results": {"doubts": ["Ge49–Ge41 parted between intermediate 1 and the path's end, where no saddle was located, so the saddles given are those of other parts of the step.", "A lower electronic state turned up at the path's end, and was relaxed there. The path itself was followed in a higher one.", "One of the potential's lowest adsorbed complexes reacted as DFT relaxed it, by this step or another, so there may be a way with no barrier.", "In the path's start, the saddle and intermediate 1 the total moment doesn't fit the number of electrons, since levels are partly filled over the k-points. That is no true spin state of one reacting site."]}, "run_times": ["r²SCAN+rVV10 relaxation, with the learned potential PET-MAD choosing the steps, 9 runs (80 to 83 atoms): 65 to 852 s each on 16 vCPUs (AMD EPYC, Intel Xeon).", "r²SCAN+rVV10 single point, with a search for lower electronic states, 13 runs (80 to 83 atoms): 112 to 466 s each on 16 vCPUs (AMD EPYC, Intel Xeon).", "search for the lowest product with the learned potential PET-MAD and D3(BJ), 2 runs (82 to 83 atoms): 138 to 164 s each on 16 vCPUs (AMD EPYC, Intel Xeon).", "r²SCAN+rVV10 relaxation of a molecule in the DFT code, with the learned potential PET-MAD choosing the steps, 2 runs (1 to 2 atoms): 11 to 67 s each on 8 vCPUs (AMD EPYC).", "r²SCAN+rVV10 single point of a molecule in the DFT code, with a search for lower electronic states, 2 runs (1 to 2 atoms): 13 to 63 s each on 8 vCPUs (AMD EPYC).", "relaxations with the learned potential PET-MAD and D3(BJ) (82 atoms): 77 s on 8 vCPUs (AMD EPYC).", "search for the step's paths with the learned potential PET-MAD and D3(BJ) (83 atoms): 2,779 s on 16 vCPUs (Intel Xeon).", "starts for a second search with the learned potential PET-MAD and D3(BJ) (83 atoms): 163 s on 8 vCPUs (AMD EPYC).", "searches for saddles and their ends with a learned potential, and not DFT (83 atoms): 56 s on one shared H100.", "single points on a second search's paths with the learned potential PET-MAD and D3(BJ) (83 atoms): 58 s on 4 vCPUs (AMD EPYC).", "r²SCAN+rVV10 search for saddles and their ends in the DFT code, with the learned potential PET-MAD choosing the steps (83 atoms): 17,392 s on 16 vCPUs (Intel Xeon).", "first guesses at the step's saddles with the learned potential PET-MAD and D3(BJ) (83 atoms): 178 s on 16 vCPUs (AMD EPYC).", "relaxations with a learned potential, and not DFT (83 atoms): 16 s on one shared H100.", "checks of the proposed structures with the learned potential PET-MAD and D3(BJ) (83 atoms): 22 s on 8 vCPUs (AMD EPYC).", "rev-vdW-DF2 single point of a molecule in the DFT code, with a search for lower electronic states (1 atoms): 55 s on 8 vCPUs (AMD EPYC).", "RPBE single point of a molecule in the DFT code, with a search for lower electronic states (1 atoms): 26 s on 8 vCPUs (AMD EPYC).", "HSE06-D3(BJ) single point of a molecule in the DFT code, with a search for lower electronic states (1 atoms): 24 s on 8 vCPUs (AMD EPYC).", "rev-vdW-DF2 single point, with a search for lower electronic states (82 atoms): 70 s on 16 vCPUs (AMD EPYC).", "RPBE single point, with a search for lower electronic states (82 atoms): 130 s on 16 vCPUs (Intel Xeon).", "HSE06-D3(BJ) single point, with a search for lower electronic states (82 atoms): 22 s on one H100.", "rev-vdW-DF2 single points on 4 structures in the DFT code, with a search for lower electronic states (83 atoms): 1,453 s on 16 vCPUs (Intel Xeon).", "RPBE single points on 4 structures in the DFT code, with a search for lower electronic states (83 atoms): 1,501 s on 16 vCPUs (Intel Xeon).", "HSE06-D3(BJ) single points on 4 structures in the DFT code, with a search for lower electronic states (83 atoms): 126 s on one H100.", "r²SCAN+rVV10 force constants by finite differences in the DFT code, 5 runs (82 to 83 atoms): 816 to 4,650 s each on 16 vCPUs (AMD EPYC, Intel Xeon).", "r²SCAN+rVV10 force constants by finite differences in the DFT code (1 atoms): 67 s on 8 vCPUs (AMD EPYC).", "single points of a molecule or a capped cluster in HSE06-D3(BJ), ωB97M-V, r²SCAN+rVV10, in a triple-zeta basis, in the DFT code, 2 runs (32 to 33 atoms): 66 to 120 s each on 16 vCPUs (AMD EPYC, Intel Xeon 6975P-C).", "single points of a molecule or a capped cluster in HSE06-D3(BJ), ωB97M-V, r²SCAN+rVV10, in a triple-zeta basis, in the DFT code (1 atoms): 3 s on 8 vCPUs (AMD EPYC)."]}